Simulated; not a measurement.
{"formula": "InGaSeS2", "space_group": "Cmc2_1", "property": "relaxed structure and formation energy", "method": {"name": "r²SCAN+rVV10", "program": "dft", "known_error": "On layered crystals in our tests, it missed measured formation enthalpies by 0.08 eV per atom and volumes by 1.9% on average. Its competing phases and elements may have used any of our builds. Put on one zero, their energies agreed within 0.13 meV per atom in nine of ten, but about one magnetic run in fifty ended in another state."}, "notes": ["A learned potential took the relaxation's first steps, and DFT finished it. No distortion of lower symmetry was looked for, except any that an order of spins or orbitals brings, so the crystal may be unstable against one.", "The hull is built from a list of measured and predicted phases of these elements, in the same method. Most of those were relaxed by a learned potential and then loosely by DFT, which in a few left the potential's cell as it was.", "A label such as S1 counts that element's sites, in the structure's order.", "The formation energy is relative to fcc In, α-Ga, trigonal Se and orthorhombic S₈.", "Our list of phases has no other structure of this formula, so none was compared.", "The gap in r²SCAN+rVV10 is typically 20 to 30% too narrow, by our tests."], "structure": {"cell": {"a": 3.846, "b": 19.529, "c": 6.216}, "sites": [["In", "4a", 0, 0.1689, 0], ["Ga", "4a", 0, 0.3827, 0.0529], ["Se", "4a", 0, 0.0609, 0.7096], ["S", "4a", 0, 0.2794, 0.2396], ["S", "4a", 0, 0.3914, 0.6948]], "relaxed_in": "r²SCAN+rVV10", "before_relaxation": {"source": "a calculated one, made by putting other elements into a structure from the Materials Project or the Crystallography Open Database and relaxing it with the learned potential PET-OMat", "space_group": "Cmc2_1", "cell": {"a": 3.912, "b": 20.721, "c": 6.275}, "sites": [["In", "4a", 0, 0.1725, 0], ["Ga", "4a", 0, 0.3758, 0.0508], ["Se", "4a", 0, 0.0702, 0.7075], ["S", "4a", 0, 0.2783, 0.2397], ["S", "4a", 0, 0.3852, 0.6919]]}}, "values": {"formation_energy_eV_per_atom": -0.773, "energy_above_hull_meV_per_atom": 0, "cohesive_energy_eV_per_atom": 3.68, "band_gap_eV": 1.93, "gap_is_direct": false, "least_direct_gap_eV": 2.08, "density_g_per_cm3": 4.66, "volume_Å3_per_atom": 23.34, "magnetic_order": "none", "dimensions_of_bonding": 2, "is_polar": true, "nearest_neighbours_Å": {"Ga–S": 2.23, "Ga–Se": 2.42, "In–S": 2.56}, "neighbours": {"In": "5 S (2 at 2.56, 1 at 2.62 and 2 at 2.71 Å) and 1 Se at 2.78 Å [InS₅Se octahedron, angles 84 to 97°]", "Ga": "2 S at 2.23 and 2.33 Å and 2 Se at 2.42 Å [GaS₂Se₂ tetrahedron, angles 101 to 124°]", "Se": "2 Ga at 2.42 Å (105° apart) and 1 In at 2.78 Å", "S1": "1 Ga at 2.33 Å and 3 In (1 at 2.62 and 2 at 2.71 Å)", "S2": "1 Ga at 2.23 Å and 2 In at 2.56 Å"}, "shortest_distances_of_other_pairs_Å": {"In–Ga": 3.53, "In–In": 3.85, "Ga–Ga": 3.85}, "lowest_mixture_of_other_formulas": [{"formula": "InGaS3", "space_group": "Cmc2_1", "share_of_atoms": 0.667, "formation_energy_eV_per_atom": -0.803, "structure_is_from": "the Materials Project"}, {"formula": "InGaSe3", "space_group": "P6_1", "share_of_atoms": 0.333, "formation_energy_eV_per_atom": -0.694, "structure_is_from": "the Materials Project"}], "energy_above_that_mixture_meV_per_atom": -7}, "notes_on_the_results": {"notes": ["Through its 1 Se and 5 S, In shares edges with 2 In and 2 Ga, and corners with 4 In (In–S–In 130°) and 3 Ga. Through its 2 Se and 2 S, Ga shares edges with 2 In, and corners with 3 In and 2 Ga (Ga–Se–Ga 105°).", "The strongest bonds, judged by their lengths, form layers, and the shortest contact between those is Se–S at 3.83 Å.", "No moments survive from a start with parallel spins.", "The band gap is indirect, from a point near k = (0.33, 1, 0) to Γ. The least direct gap lies at Γ. Here k is in the reciprocal axes of the conventional cell."]}, "run_times": {"relaxation_and_ground_state": ["The learned potential PET-MAD, first guess at the structure, which DFT may not use (10 atoms): 13 s on 4 vCPUs (Intel Xeon).", "r²SCAN+rVV10 single point (10 atoms, 40 k-points, spin-polarised): 11 s on 4 vCPUs (AMD EPYC).", "r²SCAN+rVV10 relaxation (10 atoms, 40 k-points, 8 steps): 33 s on 4 vCPUs (AMD EPYC).", "r²SCAN+rVV10 relaxation (10 atoms, 200 k-points, 2 steps): 11 s on 16 vCPUs (AMD EPYC).", "r²SCAN+rVV10 single point with band energies (10 atoms, 40 k-points, bands at 63 k-points): 12 s on 16 vCPUs (AMD EPYC).", "r²SCAN+rVV10 single point with band energies (10 atoms, 40 k-points, bands at 28 k-points): 17 s on 4 vCPUs (AMD EPYC).", "Together these used 11 vCPU-minutes."]}}